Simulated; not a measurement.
{"title": "First ligand exchange, on hydroxylated hexagonal La₂O₃(0001), with 10.0 OH per nm²: Ta(NMe₂)₅ binds at O–H and loses NMe₂ as HNMe₂", "sort": "first ligand exchange", "process": "Steps of this sort occur in a precursor's half-cycle of atomic layer deposition. These molecules and this surface are one of many combinations that were calculated for comparison, and need not be a working process.", "equation": "O–H* + Ta(NMe₂)₅ → O–Ta(NMe₂)₄* + HNMe₂", "notation": "A star marks what is bound to the surface. NMe₂ is dimethylamido.", "surface": "hydroxylated hexagonal La₂O₃(0001), with 10.0 OH per nm²", "molecules": ["Ta(NMe₂)₅, pentakis(dimethylamido)tantalum (PDMAT)", "HNMe₂, dimethylamine"], "series": [{"series": "on several surfaces: Ta(NMe₂)₅ binds at X–H and loses NMe₂ as HNMe₂", "what_changes": "the surface", "here": "hydroxylated hexagonal La₂O₃(0001), with 10.0 OH per nm²"}, {"series": "on hydroxylated hexagonal La₂O₃(0001), with 10.0 OH per nm²: TaL₅ binds at O–H and loses L as HL", "what_changes": "the ligand L", "here": "NMe₂"}, {"series": "on hydroxylated hexagonal La₂O₃(0001), with 10.0 OH per nm²: Ta(NMe₂)₅ loses one NMe₂ after another, the first as it arrives from the gas", "what_changes": "the number of ligands already lost", "here": 0}], "method": {"slab": "The slab was cut from the bulk crystal, with 2 layers of five planes, of which the lowest is held. Water was split on it, at places that were sought with the learned potential PET-MAD and ranked in r²SCAN+rVV10. Its top layer is an oxyhydroxide, with one OH in twelve buried. Its back is bare and relaxed. The cell has r²SCAN+rVV10's own lattice constants. The ending has many forms. This is the lowest that a search found in this cell, and an adsorbate may bring about a lower one. For this record DFT relaxed all but the 45 held atoms of the slab's 108 (La₃₆H₁₂O₆₀), in a periodic cell of 11.79 by 11.79 Å at 120° (1.20 nm²) that is 32.5 Å high.", "dft": "Plane-wave PAW DFT in our DFT code, with a cutoff of 540 eV (around which the plane waves fade out), the Γ point alone, Gaussian smearing of 0.01 eV and a dipole correction. Each gas is one molecule in a box, at the same cutoff. Structures were converged on r²SCAN+rVV10's own forces, to 0.03 eV/Å unless a doubt says otherwise, by our optimiser, in which a learned potential only chooses the next point. Each energy is then a single point with a search for lower electronic states, magnetic ones included. The values in HSE06-D3(BJ), rev-vdW-DF2, RPBE and ωB97M-V are such single points on r²SCAN+rVV10's structures, and not those methods' own minima or saddles. RPBE has no dispersion term, so can put a state that dispersion binds, as it does a large adsorbed molecule, far too high.", "search": "Paths were searched with the potential PET-MAD (PET-MAD-S 1.6, learned from r²SCAN without spin), with D3(BJ) added. From 32 choices of reacting atoms it relaxed 224 poses with the bonds half made, tried to climb from 32 of them to saddles, and drove the bonds from 20 other starts, and found 43 paths, repeats included. The choices were of these sorts: at an OH bonded to two La, with that group's own hydrogen; at an OH bonded to three La, with that group's own hydrogen; at an OH bonded to three La, with the proton of a neighbour, an OH bonded to two La; at an OH bonded to two La, with the proton of a neighbour, an OH bonded to three La; at an OH bonded to three La, with that group's own hydrogen, from a start that also touches an OH bonded to three La. A second learned potential made 188 further searches for saddles and relaxed 200 poses of the adsorbed gas. 8 of the lowest paths were then tried in DFT. The record gives one that runs downhill from the gas if there is one, and otherwise the lowest, preferring those without side reactions. Each saddle has a negative curvature in DFT, and was followed down on both sides. A lower path, or another reaction altogether, may exist. Any barrier between the gas and the path's start wasn't searched for in DFT.", "zero_point_terms": "They are harmonic, from the vibrations of 20 atoms at and around the reacting bonds, with all the others held. Each is for r²SCAN+rVV10's own states, and needn't suit a method whose value is between others. None is given for a value whose free molecule isn't wholly among those atoms.", "warnings": "The optimiser's points go through the program's interface for dynamics, which can warn of a trajectory's energy whenever the search jumps to an unrelated structure. A real change of electronic state at a given structure shows against its single point, and is then listed as a doubt."}, "known_errors": ["This sort of step missed our check against measurements. Against 4 measured apparent activation energies, of silanes with silica's OH and of water with Al–CH₃, with zero-point terms added, r²SCAN+rVV10 was off by 0.27 eV on average (31% of their mean size), and too low in 2. On the same structures the error was 0.26 eV (30%) in HSE06-D3(BJ), 0.28 eV (33%) in rev-vdW-DF2, 0.48 eV (56%) in RPBE. Of 5 differences over 0.3 eV between those cases, r²SCAN+rVV10 had the right sign in 3, and was off by 0.45 eV (55%) on average. One reference was measured in supercritical CO₂, and one is our slope through two measured rates. No barrier of a metal precursor, or on a nitride, was checked. As a rough test of energies, one molecule's ligand exchanges in r²SCAN+rVV10 released this share of a whole cycle's measured heat, which includes the film's condensation: 72% for Al₂O₃.", "In 97 random steps of this kind, searched with one potential, a second search with twice the tries found a path more than 0.1 eV lower, or one with no barrier, in 16, where barriers averaged 0.9 eV. Three slower ones hadn't ended, and neither search can find a mechanism that wasn't among its routes.", "On our structures, mostly of non-metals, VASP's single points repeated 133 of r²SCAN+rVV10's barriers to 0.008 eV on average (1% of their mean size), and 159 reaction energies to 0.012 eV (1%). A finer k-mesh moved such values by under 0.01 eV on average (under 1%), and by 0.17 eV at most.", "Energies are electronic ones, extrapolated to no smearing, with no zero-point, thermal or entropy terms and no spin–orbit coupling. They hold for this slab and coverage, and the slab's size wasn't varied for this case."], "reacting_bonds": {"site_and_mechanism": "at an OH bonded to three La, with that group's own hydrogen", "bonds_to_form": ["H94–N111", "Ta109–O91"], "bonds_to_break": ["O91–H94"], "bonds_free_to_break_or_stay": ["Ta109–N111"]}, "outcome": "One saddle was found on the path. The path's largest rise is from the path's end to the products apart.", "values": [{"quantity": "barrier", "definition": "The energy of the saddle less that of the path's start.", "eV": {"r²SCAN+rVV10": 0.26, "HSE06-D3(BJ)": 0.25, "rev-vdW-DF2": 0.21, "RPBE": 0.26, "ωB97M-V": 0.35}, "agreement": "The slab's 4 methods with dispersion span 0.14 eV, or 54% of r²SCAN+rVV10's value.", "zero_point_term_to_add_eV": {"r²SCAN+rVV10": -0.1}}, {"quantity": "saddle's energy from the gas", "definition": "The energy of the saddle less that of the reactants apart. It's negative where the saddle lies below the gas's level.", "eV": {"r²SCAN+rVV10": -1.04, "HSE06-D3(BJ)": -1.3, "rev-vdW-DF2": -0.69, "RPBE": 1.77, "ωB97M-V": -1.02}, "agreement": "The slab's 4 methods with dispersion agree on the sign, and span 0.61 eV, or 59% of r²SCAN+rVV10's value. RPBE, without dispersion, has the opposite sign to r²SCAN+rVV10."}, {"quantity": "reverse barrier", "definition": "The energy of the saddle less that of the path's end.", "eV": {"r²SCAN+rVV10": 0.98, "HSE06-D3(BJ)": 0.96, "rev-vdW-DF2": 0.92, "RPBE": 0.8, "ωB97M-V": 1.09}, "agreement": "The slab's 4 methods with dispersion span 0.17 eV, or 17% of r²SCAN+rVV10's value.", "zero_point_term_to_add_eV": {"r²SCAN+rVV10": -0.18}}, {"quantity": "largest rise", "definition": "Each method's own largest rise from one state to a later one, between the reactants and the products, among the states that it calculated. In r²SCAN+rVV10 it's from the path's end to the products apart.", "eV": {"r²SCAN+rVV10": 0.34, "HSE06-D3(BJ)": 0.25, "rev-vdW-DF2": 0.21, "RPBE": 1.77, "ωB97M-V": 0.37}, "agreement": "The slab's 4 methods with dispersion span 0.16 eV, or 47% of r²SCAN+rVV10's value.", "zero_point_term_to_add_eV": {"r²SCAN+rVV10": -0.08}}, {"quantity": "adsorption energy", "definition": "The energy of the path's start less that of the reactants apart. It's negative where the gas binds. The value includes a change of the surface's own, in which La75–O91 parted. Only places near the reacting sites were searched.", "eV": {"r²SCAN+rVV10": -1.3, "HSE06-D3(BJ)": -1.55, "rev-vdW-DF2": -0.9, "RPBE": 1.51, "ωB97M-V": -1.36}, "agreement": "The slab's 4 methods with dispersion agree on the sign, and span 0.65 eV, or 50% of r²SCAN+rVV10's value. RPBE, without dispersion, has the opposite sign to r²SCAN+rVV10."}, {"quantity": "reaction energy", "definition": "The energy of the products apart less that of the reactants apart. It's negative where the step releases energy. The surface after was relaxed from this path's end, and may not be in its lowest form.", "eV": {"r²SCAN+rVV10": -1.69, "HSE06-D3(BJ)": -2.05, "rev-vdW-DF2": -1.41, "RPBE": -0.14, "ωB97M-V": -1.74}, "agreement": "The slab's 4 methods with dispersion agree on the sign, and span 0.64 eV, or 38% of r²SCAN+rVV10's value. RPBE, without dispersion, has the same sign as r²SCAN+rVV10."}, {"quantity": "reaction energy to the lowest product found", "definition": "The same equation's energy, to the lowest product of a separate search over sites and conformers, which a learned potential proposed and DFT relaxed. No path to that product was calculated. This case's series take this value. Its route or site, before it relaxed: with the Ta set on two O of the face's, in a search over the places beside its anchor. In it O101 is bonded to Ta109, La78 and La80; Ta109 is bonded to O101, N138, N147, N120, N129 and O93. It's the lower of the two in r²SCAN+rVV10, but in RPBE the product of the plain reaction energy lies lower.", "eV": {"r²SCAN+rVV10": -1.82, "HSE06-D3(BJ)": -2.14, "rev-vdW-DF2": -1.46, "RPBE": 0.18, "ωB97M-V": -1.89}, "agreement": "The slab's 4 methods with dispersion agree on the sign, and span 0.68 eV, or 37% of r²SCAN+rVV10's value. RPBE, without dispersion, has the opposite sign to r²SCAN+rVV10."}, {"quantity": "reaction energy before anything leaves", "definition": "The energy of the path's end less that of the reactants apart.", "eV": {"r²SCAN+rVV10": -2.03, "HSE06-D3(BJ)": -2.26, "rev-vdW-DF2": -1.61, "RPBE": 0.97, "ωB97M-V": -2.11}, "agreement": "The slab's 4 methods with dispersion agree on the sign, and span 0.65 eV, or 32% of r²SCAN+rVV10's value. RPBE, without dispersion, has the opposite sign to r²SCAN+rVV10."}, {"quantity": "desorption energy of what leaves", "definition": "The energy of the products apart less that of the path's end. It includes the surface's relaxation afterwards, and no barrier to it was searched for.", "eV": {"r²SCAN+rVV10": 0.34, "HSE06-D3(BJ)": 0.21, "rev-vdW-DF2": 0.2, "RPBE": -1.11, "ωB97M-V": 0.37}, "agreement": "The slab's 4 methods with dispersion agree on the sign, and span 0.17 eV, or 50% of r²SCAN+rVV10's value. RPBE, without dispersion, has the opposite sign to r²SCAN+rVV10.", "zero_point_term_to_add_eV": {"r²SCAN+rVV10": -0.08}}], "rate_constants": {"about": "log₁₀ of rates in s⁻¹ over one saddle at one site, by harmonic transition-state theory. Each takes its method's energies, and r²SCAN+rVV10's quantum vibrations of the atoms that the zero-point terms cover, with those under 50 cm⁻¹ raised to that. The spread is that of the methods with dispersion. It isn't the whole error, since tunnelling, other paths, anharmonic motion and the other atoms' entropy are left out. None is given where a barrier is too low for the theory, or from a molecule that the method binds by under 3kT. They haven't been checked against measurements, and aren't rates of growth or etching.", "tables": [{"of": "From the path's start over the saddle. The molecule can desorb instead, so this doesn't rank gases by how readily they react.", "rates": [{"celsius": 100, "log10_per_second": {"r²SCAN+rVV10": 10.6, "HSE06-D3(BJ)": 10.7, "rev-vdW-DF2": 11.3, "RPBE": null, "ωB97M-V": 9.4}, "spread_in_decades": 1.9}, {"celsius": 200, "log10_per_second": {"r²SCAN+rVV10": 11.1, "HSE06-D3(BJ)": 11.1, "rev-vdW-DF2": 11.6, "RPBE": null, "ωB97M-V": 10.1}, "spread_in_decades": 1.5}, {"celsius": 300, "log10_per_second": {"r²SCAN+rVV10": 11.4, "HSE06-D3(BJ)": 11.4, "rev-vdW-DF2": 11.8, "RPBE": null, "ωB97M-V": 10.6}, "spread_in_decades": 1.2}, {"celsius": 400, "log10_per_second": {"r²SCAN+rVV10": 11.6, "HSE06-D3(BJ)": 11.6, "rev-vdW-DF2": 12.0, "RPBE": null, "ωB97M-V": 10.9}, "spread_in_decades": 1.1}]}, {"of": "Backwards from the path's end over the saddle. The molecule can desorb instead, so this doesn't rank gases by how readily they react.", "rates": [{"celsius": 100, "log10_per_second": {"r²SCAN+rVV10": 1.8, "HSE06-D3(BJ)": 2.1, "rev-vdW-DF2": 2.6, "RPBE": null, "ωB97M-V": 0.3}, "spread_in_decades": 2.3}, {"celsius": 200, "log10_per_second": {"r²SCAN+rVV10": 4.1, "HSE06-D3(BJ)": 4.3, "rev-vdW-DF2": null, "RPBE": null, "ωB97M-V": 3.0}}, {"celsius": 300, "log10_per_second": {"r²SCAN+rVV10": 5.6, "HSE06-D3(BJ)": null, "rev-vdW-DF2": null, "RPBE": null, "ωB97M-V": 4.7}}, {"celsius": 400, "log10_per_second": {"r²SCAN+rVV10": 6.7, "HSE06-D3(BJ)": null, "rev-vdW-DF2": null, "RPBE": null, "ωB97M-V": 5.9}}]}]}, "states": {"about": "All of these are r²SCAN+rVV10's, unless a key names another method. An atom's number is its place in the cell, and a bonded neighbour is any atom within about 1.3 times the sum of the covalent radii, which at a saddle can be a mere contact. Energies count from the surface before the step, with any arriving gas far away. An imaginary wavenumber is from DFT's curvature along a direction that the optimiser's model gave, so its size is a lower limit. Stiff vibrations are the harmonic ones above 1300 cm⁻¹, of the atoms around the reacting bonds alone. A slab's gap and edges are those of the whole thin slab at its k-points, surface states and underside included, so they aren't the material's own. Where a molecule has no bound empty level, its LUMO is a state of its box. The dipole is the whole cell's, and is positive where its positive end is on top.", "in_order": [{"state": "the surface before the step", "is": "a minimum", "lengths_Å": {"O91–H94": 0.96}, "stiff_vibrations_per_cm": [3018, 3845], "bonded_neighbours_Å": {"O91": "H94 0.96, La76 2.47, La79 2.61, La75 2.83", "H94": "O91 0.96"}, "bader_charges_e": {"O91": -1.31, "H94": 0.54}, "gap_eV": {"r²SCAN+rVV10": 3.76, "HSE06-D3(BJ)": 4.39}, "band_edges_from_the_vacuum_eV": {"r²SCAN+rVV10": {"highest_filled": -4.61, "lowest_empty": -0.85}, "HSE06-D3(BJ)": {"highest_filled": -5.22, "lowest_empty": -0.83}}, "dipole_e_Å": 0.69}, {"state": "the arriving gas", "is": "a molecule of TaC₁₀H₃₀N₅", "lengths_Å": {"Ta109–N111": 2.03}, "bonded_neighbours_Å": {"Ta109": "N138 1.98, N147 2.03, N111 2.03, N120 2.04, N129 2.04", "N111": "C112 1.44, C110 1.45, Ta109 2.03"}, "bader_charges_e": {"Ta109": 2.64, "N111": -1.22}, "homo_lumo_gap_eV": {"r²SCAN+rVV10": 3.62, "HSE06-D3(BJ)": 4.46}}, {"state": "the path's start", "is": "a minimum", "energy_eV": -1.3, "lengths_Å": {"H94–N111": 2.29, "Ta109–O91": 2.24, "O91–H94": 0.97, "Ta109–N111": 2.09}, "bonded_neighbours_Å": {"O91": "H94 0.97, Ta109 2.24, La79 2.56, La76 2.78", "H94": "O91 0.97", "Ta109": "N138 2.02, N120 2.06, N111 2.09, N129 2.10, N147 2.11, O91 2.24", "N111": "C112 1.44, C110 1.45, Ta109 2.09"}, "bader_charges_e": {"O91": -1.31, "H94": 0.57, "Ta109": 2.74, "N111": -1.21, "sum over the atoms from the gas": -0.09}, "gap_eV": {"r²SCAN+rVV10": 3.3, "HSE06-D3(BJ)": 4.0}, "dipole_e_Å": 0.24, "other_bonds_since_the_reactants": "La75–O91 parted"}, {"state": "the saddle", "is": "a saddle", "energy_eV": -1.04, "lengths_Å": {"H94–N111": 1.45, "Ta109–O91": 2.11, "O91–H94": 1.12, "Ta109–N111": 2.27}, "angles_deg": {"O91–H94–N111": 147, "Ta109–N111–H94": 67, "H94–O91–Ta109": 77, "N111–Ta109–O91": 68}, "imaginary_wavenumber_per_cm": 655, "bonded_neighbours_Å": {"O91": "H94 1.12, Ta109 2.11, La79 2.57, La76 2.81", "H94": "O91 1.12, Ta109 2.16", "Ta109": "N138 2.01, N120 2.06, N147 2.07, N129 2.09, N111 2.27, O91 2.11, H94 2.16", "N111": "C112 1.45, C110 1.45, Ta109 2.27"}, "bader_charges_e": {"O91": -1.33, "H94": 0.55, "Ta109": 2.74, "N111": -1.22}, "gap_eV": {"r²SCAN+rVV10": 3.14, "HSE06-D3(BJ)": 4.03}, "dipole_e_Å": 0.39, "other_bonds_since_the_reactants": "La75–O91 parted"}, {"state": "the path's end", "is": "a minimum", "energy_eV": -2.03, "lengths_Å": {"H94–N111": 1.03, "Ta109–O91": 1.91, "O91–H94": 2.34, "Ta109–N111": 2.47}, "bonded_neighbours_Å": {"O91": "Ta109 1.91, La79 2.56, La76 2.68", "H94": "N111 1.03", "Ta109": "O91 1.91, N120 2.07, N147 2.07, N138 2.08, N129 2.12, N111 2.47", "N111": "H94 1.03, C112 1.47, C110 1.47, Ta109 2.47"}, "bader_charges_e": {"O91": -1.29, "H94": 0.42, "Ta109": 2.76, "N111": -1.1}, "gap_eV": {"r²SCAN+rVV10": 3.07, "HSE06-D3(BJ)": 3.9}, "dipole_e_Å": 0.35, "other_bonds_since_the_reactants": "La75–O91 parted"}, {"state": "the surface after the step", "is": "a minimum", "lengths_Å": {"Ta109–O91": 1.85}, "stiff_vibrations_per_cm": [3000], "bonded_neighbours_Å": {"O91": "Ta109 1.85, La76 2.56, La79 2.59", "Ta109": "O91 1.85, N138 1.99, N147 2.03, N120 2.08, N129 2.12"}, "bader_charges_e": {"O91": -1.26, "Ta109": 2.71}, "gap_eV": {"r²SCAN+rVV10": 3.38, "HSE06-D3(BJ)": 4.07}, "band_edges_from_the_vacuum_eV": {"r²SCAN+rVV10": {"highest_filled": -4.36, "lowest_empty": -0.98}, "HSE06-D3(BJ)": {"highest_filled": -4.94, "lowest_empty": -0.87}}, "dipole_e_Å": 0.54, "other_bonds_since_the_reactants": "La75–O91 parted"}, {"state": "the leaving gas", "is": "a molecule of C₂H₇N", "lengths_Å": {"H94–N111": 1.01}, "bonded_neighbours_Å": {"H94": "N111 1.01", "N111": "H94 1.01, C110 1.45, C112 1.45"}, "bader_charges_e": {"H94": 0.34, "N111": -1.03}, "homo_lumo_gap_eV": {"r²SCAN+rVV10": 5.15, "HSE06-D3(BJ)": 5.61}}]}, "structures": {"about": "Positions in Å of the reacting groups and the atoms that hold them, with the vacuum along +z. The slab is periodic in its plane, so two bonded atoms may be printed a cell apart. The minima and saddles are r²SCAN+rVV10's.", "the path's start": "La76 0.04 4.61 16.21; La79 3.70 4.54 15.86; O91 2.21 4.39 17.94; H94 1.98 5.32 18.08; Ta109 2.65 4.09 20.11; C110 0.35 6.03 20.76; N111 1.72 5.95 20.27; C112 2.23 7.29 20.11; H113 -0.29 6.57 20.05; H114 -0.07 5.04 20.90; H115 0.29 6.58 21.71; H116 3.23 7.29 19.70; H117 2.25 7.85 21.06; H118 1.59 7.89 19.43; C119 0.22 2.45 21.16; N120 0.98 2.89 20.00; C121 0.50 2.17 18.85; H122 -0.86 2.57 20.98; H123 0.48 3.03 22.05; H124 0.39 1.38 21.38; H125 1.14 2.39 17.99; H126 -0.53 2.47 18.58; H127 0.48 1.08 19.00; C128 5.48 4.61 18.73; N129 4.49 5.02 19.69; C130 5.11 5.89 20.67; H131 5.14 3.77 18.12; H132 6.40 4.26 19.22; H133 5.80 5.43 18.06; H134 5.92 5.36 21.22; H135 4.39 6.24 21.41; H136 5.57 6.77 20.20; C137 2.50 5.17 23.04; N138 2.75 4.07 22.13; C139 3.06 2.89 22.92; H140 2.36 6.10 22.51; H141 3.34 5.28 23.74; H142 1.60 4.98 23.65; H143 2.28 2.72 23.67; H144 3.14 2.01 22.30; H145 4.00 3.03 23.47; C146 5.14 2.17 20.47; N147 3.77 2.30 19.99; C148 3.19 0.96 19.95; H149 5.54 3.14 20.77; H150 5.19 1.51 21.35; H151 5.81 1.73 19.72; H152 3.98 0.20 19.85; H153 2.63 0.70 20.86; H154 2.50 0.83 19.11", "the saddle": "La76 0.04 4.67 16.29; La79 3.67 4.53 15.93; O91 2.20 4.17 18.01; H94 1.79 5.03 18.59; Ta109 2.74 3.68 19.99; C110 0.01 5.48 20.09; N111 1.45 5.55 19.90; C112 1.92 6.89 20.17; H113 -0.52 6.22 19.48; H114 -0.35 4.48 19.81; H115 -0.30 5.65 21.14; H116 2.99 6.97 20.00; H117 1.74 7.21 21.21; H118 1.42 7.64 19.53; C119 0.47 1.91 21.22; N120 1.07 2.47 20.02; C121 0.40 1.89 18.88; H122 -0.60 2.15 21.27; H123 0.95 2.31 22.12; H124 0.55 0.82 21.24; H125 0.78 2.34 17.96; H126 -0.68 2.07 18.92; H127 0.53 0.80 18.82; C128 5.51 4.55 18.71; N129 4.53 4.75 19.76; C130 5.11 5.61 20.76; H131 5.23 3.71 18.05; H132 6.49 4.27 19.12; H133 5.68 5.45 18.10; H134 6.01 5.16 21.22; H135 4.39 5.82 21.56; H136 5.43 6.57 20.33; C137 1.97 4.82 22.82; N138 2.75 3.94 21.98; C139 3.66 3.19 22.85; H140 1.24 5.36 22.24; H141 2.62 5.55 23.34; H142 1.46 4.25 23.61; H143 3.10 2.60 23.59; H144 4.30 2.52 22.28; H145 4.31 3.88 23.41; C146 5.31 1.84 20.18; N147 3.87 1.95 19.95; C148 3.31 0.61 20.16; H149 5.76 2.81 20.36; H150 5.51 1.20 21.05; H151 5.81 1.36 19.32; H152 4.01 -0.16 19.82; H153 3.12 0.43 21.23; H154 2.37 0.48 19.63", "the path's end": "La76 0.05 4.67 16.29; La79 3.65 4.51 15.96; O91 2.08 4.03 17.92; H94 1.28 6.08 18.74; Ta109 2.60 3.85 19.76; C110 -0.22 5.68 19.96; N111 1.22 5.90 19.74; C112 1.66 7.16 20.36; H113 -0.80 6.57 19.65; H114 -0.55 4.83 19.36; H115 -0.44 5.46 21.00; H116 2.67 7.38 20.04; H117 1.64 7.09 21.45; H118 1.01 7.99 20.05; C119 0.51 2.18 21.42; N120 0.93 2.70 20.13; C121 0.08 2.09 19.13; H122 -0.49 2.56 21.69; H123 1.21 2.46 22.20; H124 0.43 1.09 21.40; H125 0.32 2.45 18.13; H126 -0.99 2.29 19.32; H127 0.18 0.99 19.12; C128 5.48 4.61 18.64; N129 4.42 4.93 19.57; C130 4.94 5.92 20.50; H131 5.25 3.72 18.04; H132 6.43 4.38 19.16; H133 5.72 5.44 17.96; H134 5.84 5.56 21.02; H135 4.20 6.17 21.25; H136 5.24 6.85 19.98; C137 1.74 4.87 22.73; N138 2.67 4.29 21.79; C139 3.81 3.80 22.55; H140 0.80 5.15 22.26; H141 2.17 5.77 23.21; H142 1.51 4.17 23.55; H143 3.53 2.95 23.19; H144 4.62 3.49 21.90; H145 4.20 4.58 23.22; C146 5.13 1.93 20.12; N147 3.73 2.11 19.76; C148 3.07 0.80 19.89; H149 5.63 2.88 20.25; H150 5.22 1.37 21.06; H151 5.66 1.35 19.35; H152 3.79 0.00 19.74; H153 2.64 0.66 20.89; H154 2.27 0.67 19.16"}, "run_times": ["search for the step's paths with the learned potential PET-MAD and D3(BJ) (154 atoms): 9,327 s on 16 vCPUs (AMD EPYC).", "first guesses at the step's saddles with the learned potential PET-MAD and D3(BJ) (154 atoms): 1,025 s on 16 vCPUs (AMD EPYC).", "searches for saddles and their ends with a learned potential, and not DFT, 3 runs (154 atoms): 26 to 299 s each on one shared H100.", "turning groups about their bonds, with no energies: 5 s on 4 vCPUs (Intel Xeon).", "relaxations with a learned potential, and not DFT, 2 runs (144 to 154 atoms): 39 to 42 s each on one shared H100.", "checks of the proposed structures with the learned potential PET-MAD and D3(BJ), 2 runs (154 atoms): 176 to 1,132 s each on 8 vCPUs (AMD EPYC).", "r²SCAN+rVV10 relaxation in our DFT code, with the learned potential PET-MAD choosing the steps, 12 runs (108 to 154 atoms): 59 to 361 s each on 16 vCPUs (AMD EPYC, Intel Xeon).", "r²SCAN+rVV10 single point in our DFT code, with a search for lower electronic states, 15 runs (108 to 154 atoms): 92 to 355 s each on 16 vCPUs (AMD EPYC, AMD EPYC 9755, Intel Xeon, Intel Xeon 6975P-C).", "r²SCAN+rVV10 relaxation of a molecule in our DFT code, with the learned potential PET-MAD choosing the steps (46 atoms): 52 s on 16 vCPUs (AMD EPYC).", "r²SCAN+rVV10 single point of a molecule in our DFT code, with a search for lower electronic states (46 atoms): 48 s on 16 vCPUs (AMD EPYC).", "r²SCAN+rVV10 search for saddles and their ends in our DFT code, with the learned potential PET-MAD choosing the steps (154 atoms): 3,984 s on 16 vCPUs (Intel Xeon).", "search for the lowest product with the learned potential PET-MAD and D3(BJ) (154 atoms): 783 s on 16 vCPUs (AMD EPYC).", "relaxations with the learned potential PET-MAD and D3(BJ) (144 atoms): 312 s on 16 vCPUs (AMD EPYC).", "r²SCAN+rVV10 relaxation of a molecule in our DFT code, with the learned potential PET-MAD choosing the steps, 2 runs (10 atoms): 21 to 30 s each on 8 vCPUs (AMD EPYC).", "r²SCAN+rVV10 single point of a molecule in our DFT code, with a search for lower electronic states, 2 runs (10 atoms): 19 to 34 s each on 8 vCPUs (AMD EPYC, AMD EPYC 9755).", "rev-vdW-DF2 single point in our DFT code, with a search for lower electronic states, 2 runs (108 to 144 atoms): 62 to 115 s each on 16 vCPUs (AMD EPYC, Intel Xeon).", "RPBE single point in our DFT code, with a search for lower electronic states, 2 runs (108 to 144 atoms): 105 to 112 s each on 16 vCPUs (AMD EPYC, Intel Xeon).", "HSE06-D3(BJ) single point in our DFT code, with a search for lower electronic states (144 atoms): 23 s on one H100.", "ωB97M-V single point in our DFT code, with a search for lower electronic states (144 atoms): 56 s on one H100.", "rev-vdW-DF2 single point of a molecule in our DFT code, with a search for lower electronic states (46 atoms): 31 s on 16 vCPUs (AMD EPYC).", "RPBE single point of a molecule in our DFT code, with a search for lower electronic states (46 atoms): 21 s on 16 vCPUs (AMD EPYC).", "HSE06-D3(BJ) single point of a molecule in our DFT code, with a search for lower electronic states (46 atoms): 11 s on one H200.", "ωB97M-V single point of a molecule in our DFT code, with a search for lower electronic states (46 atoms): 20 s on one H200.", "rev-vdW-DF2 single point of a molecule in our DFT code, with a search for lower electronic states (10 atoms): 15 s on 8 vCPUs (AMD EPYC).", "RPBE single point of a molecule in our DFT code, with a search for lower electronic states (10 atoms): 8 s on 8 vCPUs (AMD EPYC).", "HSE06-D3(BJ) single point of a molecule in our DFT code, with a search for lower electronic states (10 atoms): 19 s on 8 vCPUs (AMD EPYC).", "ωB97M-V single point of a molecule in our DFT code, with a search for lower electronic states (10 atoms): 45 s on 8 vCPUs (AMD EPYC).", "HSE06-D3(BJ) single point in our DFT code, with a search for lower electronic states (108 atoms): 346 s on 16 vCPUs (AMD EPYC).", "ωB97M-V single point in our DFT code, with a search for lower electronic states (108 atoms): 1,806 s on 16 vCPUs (Intel Xeon).", "rev-vdW-DF2 single points on 4 structures in our DFT code, with a search for lower electronic states (154 atoms): 484 s on 16 vCPUs (AMD EPYC).", "RPBE single points on 4 structures in our DFT code, with a search for lower electronic states (154 atoms): 352 s on 16 vCPUs (Intel Xeon 6975P-C).", "HSE06-D3(BJ) single points on 4 structures in our DFT code, with a search for lower electronic states (154 atoms): 78 s on one H100.", "ωB97M-V single points on 4 structures in our DFT code, with a search for lower electronic states (154 atoms): 216 s on one H100.", "r²SCAN+rVV10 force constants by finite differences in our DFT code, 6 runs (46 to 154 atoms): 705 to 4,392 s each on 16 vCPUs (AMD EPYC, AMD EPYC 9755, Intel Xeon).", "r²SCAN+rVV10 force constants by finite differences in our DFT code (10 atoms): 179 s on 8 vCPUs (AMD EPYC)."]}